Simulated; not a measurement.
{"formula": "RbKAs2S4", "space_group": "C2", "property": "relaxed structure and formation energy", "method": {"name": "r²SCAN+rVV10", "program": "dft"}, "notes": ["A learned potential took the relaxation's first steps, and DFT finished it. No distortion of lower symmetry was looked for, except any that an order of spins or orbitals brings, so the crystal may be unstable against one.", "The hull is built from a list of measured and predicted phases of these elements, in the same method. Most of those were relaxed by a learned potential and then loosely by DFT, which in a few left the potential's cell as it was.", "A label such as As1 counts that element's sites, in the structure's order.", "The formation energy is relative to bcc Rb, bcc K, grey As and orthorhombic S₈.", "Our list of phases has no other structure of this formula, so none was compared.", "The gap in r²SCAN+rVV10 is typically 20 to 30% too narrow, by our tests."], "structure": {"cell": {"a": 8.429, "b": 9.695, "c": 6.498, "beta": 118.7}, "sites": [["Rb", "2a", 0, 0, 0], ["K", "2b", 0, 0.6909, 0.5], ["As", "2a", 0, 0.4158, 0], ["As", "2b", 0, 0.2736, 0.5], ["S", "4c", 0.196, 0.4126, 0.4579], ["S", "4c", 0.1977, 0.2773, 0.9606]], "relaxed_in": "r²SCAN+rVV10", "before_relaxation": {"source": "a calculated one from the Open Quantum Materials Database", "space_group": "C2", "cell": {"a": 8.683, "b": 9.839, "c": 6.615, "beta": 119.41}, "sites": [["Rb", "2a", 0, 0, 0], ["K", "2b", 0, 0.7034, 0.5], ["As", "2a", 0, 0.4182, 0], ["As", "2b", 0, 0.2854, 0.5], ["S", "4c", 0.1918, 0.4225, 0.4572], ["S", "4c", 0.1937, 0.2809, 0.9603]]}}, "values": {"formation_energy_eV_per_atom": -0.739, "energy_above_hull_meV_per_atom": 44, "cohesive_energy_eV_per_atom": 3.26, "band_gap_eV": 2.0, "gap_is_direct": false, "least_direct_gap_eV": 2.06, "density_g_per_cm3": 2.87, "volume_Å3_per_atom": 29.11, "magnetic_order": "none", "dimensions_of_bonding": 3, "is_polar": true, "nearest_neighbours_Å": {"As–S": 2.25, "K–S": 3.24, "Rb–S": 3.24}, "neighbours": {"Rb": "6 S (2 at 3.24, 2 at 3.25 and 2 at 3.32 Å)", "K": "6 S (2 at 3.24, 2 at 3.25 and 2 at 3.30 Å)", "As1": "4 S (2 at 2.25 and 2 at 2.62 Å, the nearest two 107° apart)", "As2": "4 S (2 at 2.25 and 2 at 2.64 Å, the nearest two 106° apart)", "S1": "2 As at 2.25 and 2.62 Å (93° apart), 2 K at 3.24 and 3.25 Å and 1 Rb at 3.32 Å", "S2": "2 As at 2.25 and 2.64 Å (92° apart), 2 Rb at 3.24 and 3.25 Å and 1 K at 3.30 Å"}, "lowest_mixture_of_other_formulas": [{"formula": "KAsS2", "space_group": "Cc", "share_of_atoms": 0.5, "formation_energy_eV_per_atom": -0.784, "structure_is_by_analogy": true}, {"formula": "RbAsS2", "space_group": "Cc", "share_of_atoms": 0.5, "formation_energy_eV_per_atom": -0.781, "structure_is_by_analogy": true}], "energy_above_that_mixture_meV_per_atom": 44}, "notes_on_the_results": {"notes": ["Through its 4 S, each As shares edges with 2 As. That count leaves out Rb and K.", "No moments survive from a start with parallel spins.", "The band gap is indirect, from a point near k = (0.1, 1, −0.1) to a point near k = (0.1, 1, −0.33). At their nearest, the two edges' k-points lie 0.26 Å⁻¹ apart. The least direct gap lies at a point near k = (0.08, 1, −0.22). Here k is in the reciprocal axes of the conventional cell."], "on_the_method": {"known_error": "On compounds with a large volume per atom in our tests, it missed measured formation enthalpies by 0.06 eV per atom and volumes by 1.7% on average. Its competing phases and elements may have used any of our builds. Put on one zero, their energies agreed within 0.13 meV per atom in nine of ten, but about one magnetic run in fifty ended in another state."}}, "run_times": {"relaxation_and_ground_state": ["The learned potential PET-MAD, first guess at the structure, which DFT may not use (8 atoms): 12 s on 4 vCPUs (AMD EPYC).", "r²SCAN+rVV10 single point, 2 runs (8 atoms): 11 s (36 k-points, spin-polarised) and 32 s (175 k-points) on 4 vCPUs.", "r²SCAN+rVV10 relaxation (8 atoms, 36 k-points, 8 steps): 22 s on 4 vCPUs (Intel Xeon).", "r²SCAN+rVV10 single point with band energies (8 atoms, 36 k-points, bands at 98 k-points): 14 s on 16 vCPUs (Intel Xeon).", "r²SCAN+rVV10 single point with band energies, 2 runs (8 atoms, 36 k-points): 11 s (bands at 20 k-points) and 16 s (bands at 35 k-points) on 4 vCPUs (Intel Xeon).", "Together these used 11 vCPU-minutes."]}}